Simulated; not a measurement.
{"formula": "Sr3Au4Zn2In2", "space_group": "P-3m1", "property": "Mössbauer parameters", "of": {"nucleus": "197Au"}, "method": {"name": "r²SCAN", "program": "dft", "known_error": "Those of linear gold(I) were 11 to 38% too small, and those of square-planar gold(III) up to 1.9 mm/s off, most of all where the measured one is near zero."}, "notes": ["Spin–orbit coupling is left out, which can move the gradients at and beside Au and In. In our tests it moved some heavy elements' by next to nothing, and Bi's in Bi₂Se₃ by over half.", "The line was fitted to shifts from −1.47 to +2.45 mm/s, so one outside that range may be further off."], "caution": "Some of these results are doubtful; see the notes after them.", "structure": {"cell": {"a": 4.604, "c": 15.525}, "sites": [["Sr", "1a", 0, 0, 0], ["Sr", "2c", 0, 0, 0.2675], ["Au", "2d", "1/3", "2/3", 0.1304], ["Au", "2d", "1/3", "2/3", 0.6151], ["Zn", "2d", "1/3", "2/3", 0.8649], ["In", "2d", "1/3", "2/3", 0.4339]], "relaxed_in": "r²SCAN", "starting_structure": "a calculated one from the Alexandria database"}, "values": {"sites": {"Au1": {"isomer_shift_mm_per_s": null, "quadrupole_splitting_mm_per_s": 2.9, "Vzz_1e21_V_per_m2": 27.3, "asymmetry": 0, "Vzz_axis": "along c"}, "Au2": {"isomer_shift_mm_per_s": null, "quadrupole_splitting_mm_per_s": 0.54, "Vzz_1e21_V_per_m2": 5.05, "asymmetry": 0, "Vzz_axis": "along c (towards a neighbouring In)"}}}, "ground_state": {"method": "r²SCAN", "program": "dft", "energy_above_hull_meV_per_atom": 76, "magnetic_order": "none"}, "notes_on_the_results": {"notes": ["The parameters are for atoms at rest. Velocities are for the γ ray of 77.3 keV. The splitting has the sign of eQVzz, for the ground level's tabulated quadrupole moment Q of +547 mb (Stone, IAEA, INDC(NDS)-0833, 2021). A site's number counts its element's sites in the structure's order.", "At Au1 the isomer shift comes out as +5.79 mm/s.", "At Au2 the isomer shift comes out as +5.86 mm/s.", "At Au2, a coarser mesh of k-points changes the quadrupole splitting by 0.06 mm/s.", "By Löwdin's projections in the DFT code, Au1's d orbitals hold 9.74 electrons, and dxy + dx²−y² − (dxz + dyz)/2 − dz² is −0.02, with z along the axis of Vzz; Au2's d orbitals hold 9.66 electrons, and dxy + dx²−y² − (dxz + dyz)/2 − dz² is 0.00, with z along the axis of Vzz. These counts move charge from anions to cations, so they compare only between sites with like neighbours, and to about 0.03 electron. A positive imbalance makes Vzz more positive, but uneven p orbitals, which aren't counted, often outweigh it.", "The isomer shift is against a source in Pt, from the density at the nucleus by a straight line that is fitted to the measured shifts of 12 sites. It misses those by nearly a fifth of their range, so the shift isn't given as a value."]}, "run_times": {"this_property": ["r²SCAN single point with electric field gradients (11 atoms, 784 k-points): 70 s on 4 vCPUs (Intel Xeon).", "r²SCAN single point with electric field gradients on a coarser k-mesh as a check (11 atoms, 450 k-points): 29 s on 4 vCPUs (Intel Xeon).", "r²SCAN single point (11 atoms, 450 k-points): 82 s on 4 vCPUs (Intel Xeon).", "Together these used 12 vCPU-minutes."]}}